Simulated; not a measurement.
{"formula": "Nb2Fe5GeB2", "space_group": "P4/mbm", "property": "a calculation that gave no result", "of": {"calculation": "magnetocrystalline anisotropy", "settings": {"functional": "r2SCAN", "self-consistent": false}}, "method": {"name": "magnetocrystalline anisotropy, for the crystal as relaxed in r²SCAN", "program": "dft"}, "notes": ["The remaining notes are on the crystal's structure and ground state.", "r²SCAN puts the magnetic metals Cr, Fe and Co too low in energy beside many of their compounds, so one that has been made can seem unstable, most of all where that element is among its competing phases.", "r²SCAN can give a metal moments that are too large, or that the real one lacks, and can choose the wrong order."], "caution": "The crystal's structure or ground state is in some doubt; see the notes after the results.", "structure": {"cell": {"a": 8.597, "c": 2.991}, "sites": [["Nb", "4g", 0.1762, 0.6762, 0], ["Fe", "2c", 0, 0.5, 0.5], ["Fe", "8j", 0.0666, 0.2181, 0.5], ["Ge", "2a", 0, 0, 0], ["B", "4g", 0.38, 0.88, 0]], "relaxed_in": "r²SCAN", "starting_structure": "a calculated one from the Alexandria database"}, "ground_state": {"method": "r²SCAN", "program": "dft", "energy_above_hull_meV_per_atom": 155, "magnetic_order": "ferrimagnetic", "kind_of_order_is_decided_in_this_method": false}, "notes_on_the_results": {"notes": ["The anisotropy is not settled, since the spins' response to spin–orbit coupling comes out unstable. An unstable response may be the method's fault, or the calculated collinear order may be no minimum.", "The remaining notes are on the crystal's structure and ground state.", "The magnetic order is undecided, since the lowest states are too close to rank with confidence.", "In its magnetic order, a distortion strains the crystal by up to 0.3%, which is averaged out in the structure that is given."]}, "run_times": {"this_calculation": ["r²SCAN single point with force-theorem magnetic anisotropy, stopped by an error, 3 runs (20 atoms, 162 k-points, spin-polarised): 51 s to 5.2 min each on 16 vCPUs, summing to 7.6 min."]}}